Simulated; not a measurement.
{"formula": "La5Y3S8", "space_group": "R-3m", "property": "orbital make-up of the electronic states", "method": {"name": "r²SCAN, with Löwdin's projections of the states", "program": "our DFT code", "known_error": "In our tests on 61 crystals, our DFT code and VASP agreed within 0.05 eV on a centre and 1 point on a share nine times in ten, but another choice of orbitals often changes a share by 10 to 60% of itself, and typically moves a centre by 0.1 eV, or by 0.3 for an early metal's d and 0.7 for a metal's p."}, "notes": ["Our DFT code projects the states on free atoms' orbitals, made orthogonal by Löwdin's method, and our own script averages over energy, so counts and shares are approximate.", "A shell's centre is the mean energy of the middle 80% of its filled states, over all its element's atoms, and its marks are the means around their 10% and 90% points. Its count includes its share of the bonds, so a formally empty shell has one too.", "Energies are from the Fermi level, and states are counted down to −12 eV, or −17 for La 5d, Y 4d and S 3p. A shell may have gaps between its marks, so its centre is a mean and needn't be a level. Weight in a distant band can pull a mark far out, and the centre too.", "Densities of states are of both spins, and are converged to about 5%, except beside narrow peaks and in dips. Those at the Fermi level are averaged over about 0.1 eV, so beside a steep edge they take in its tail.", "The rest of the states lies in shells that aren't named, such as most elements' outer s, or in no orbital, as between the atoms. Most metals' empty p shells aren't projected on, so their neighbours' counts and shares take in part of that weight.", "The d shells of La and Y are wide enough to take in part of the neighbours' states, so their weight in the filled states and at the Fermi level can be too high.", "The f shell of La is empty in the free atom, so its count is mixed in from other states, and its weight in the filled states and at the Fermi level depends much on the projection."], "structure": {"cell": {"a": 8.108, "c": 20.089}, "sites": [["La", "3a", 0, 0, 0], ["La", "3b", 0, 0, 0.5], ["La", "9d", 0.5, 0, 0.5], ["Y", "9e", 0.5, 0, 0], ["S", "6c", 0, 0, 0.2571], ["S", "18h", 0.1616, 0.8384, 0.5884]], "relaxed_in": "r²SCAN", "starting_structure": "a calculated one from the Alexandria database"}, "values": {"filled_shells": {"La 5d": {"electrons_per_atom": 2.2, "centre_eV": null, "lower_mark_eV": null, "upper_mark_eV": -0.3}, "La 4f": {"electrons_per_atom": 0.2, "centre_eV": -2.44, "lower_mark_eV": -5.2, "upper_mark_eV": -0.1}, "Y 4d": {"electrons_per_atom": 2.0, "centre_eV": null, "lower_mark_eV": null, "upper_mark_eV": -0.4}, "S 3p": {"electrons_per_atom": 4.5, "centre_eV": -4.96, "lower_mark_eV": -5.9, "upper_mark_eV": -4.2}}, "states_at_the_fermi_level_per_eV_per_atom": 0.5, "mean_states_per_eV_per_atom_in_ranges_from_the_fermi_level": {"−1.5 to 0 eV": 0.3, "−0.3 to 0 eV": 0.46, "0 to 0.3 eV": 0.56, "0 to 1.5 eV": 0.8}, "shares_at_the_fermi_level_percent": {"La 5d": 50, "Y 4d": 24, "La 4f": 13, "S 3p": 7, "the rest": 7}, "states_at_the_fermi_level_per_eV_per_atom_of_its_element": {"La 5d": 0.8, "La 4f": 0.2, "Y 4d": 0.64, "S 3p": 0.066}}, "ground_state": {"method": "r²SCAN", "program": "our DFT code", "energy_above_hull_meV_per_atom": 9, "magnetic_order": "none"}, "notes_on_the_results": {"notes": ["Part of La 5d lies far down, among the s bands, which pull its lower mark down to −10.1 eV, and can pull its centre too, which comes out at −3.47 eV, so neither is given as a value.", "Part of Y 4d lies far down, among the s bands, which pull its lower mark down to −10.6 eV, and can pull its centre too, which comes out at −3.94 eV, so neither is given as a value.", "Within 1.5 eV of the Fermi level the density of states, per eV and atom and averaged over about 0.1 eV, is highest (2.23) at the upper end of that range. Within 1.5 eV of the Fermi level it is lowest (0.14) at the lower end of that range."]}, "run_times": {"this_property": ["Our DFT code, r²SCAN single point with density of states (16 atoms, 6×6×6 k-mesh, 10×10×10 k-mesh for the density of states): 39 s on 16 vCPUs (AMD EPYC)."]}}